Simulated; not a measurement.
{"formula": "GdFe3(BO3)4", "space_group": "R32", "property": "the elastic constants, and the bulk, shear and Young's moduli", "method": {"name": "small strains, starting from the crystal as relaxed in rev-vdW-DF2", "program": "VASP 6.6.1", "run_in": "rev-vdW-DF2", "as_run": ["VASP strained the relaxed crystal, in rev-vdW-DF2."], "in_general": "The cell is strained slightly along each independent direction, its atoms are relaxed, and the elastic constants are read from the stresses, in the ground state's own method and magnetic order. The moduli are Hill's means for a dense polycrystal at 0 K. They say how a perfect crystal gives at first, and nothing of when it yields or breaks. Our DFT code, VASP or ABINIT gives the forces and stresses, and our own scripts fit the constants to them. Outside our DFT code they also relax the atoms, and they correct VASP's stress for its cutoff."}, "notes": ["VASP strained the relaxed crystal, in rev-vdW-DF2."], "structure": {"cell": {"a": 9.61, "c": 7.595}, "sites": [["Gd", "3a", 0, 0, 0], ["Fe", "9d", 0.5485, 0, 0], ["B", "3b", 0, 0, 0.5], ["B", "9e", 0.4493, 0, 0.5], ["O", "9e", 0.5929, 0, 0.5], ["O", "9e", 0.856, 0, 0.5], ["O", "18f", 0.0237, 0.2108, 0.1825]], "relaxed_in": "rev-vdW-DF2", "starting_structure": "a measured one from the Crystallography Open Database"}, "values": {"bulk_modulus_in_GPa": null, "shear_modulus_in_GPa": null, "Young's_modulus_in_GPa": null}, "notes_on_the_results": {"notes": ["Stiffness: no result. A strained cell's calculation didn't finish."]}, "run_times": {"this_calculation": ["The learned potential PET-OMat, finite-difference Hessian to precondition DFT's relaxation (40 atoms): 16 s on 4 vCPUs (Intel Xeon).", "VASP, rev-vdW-DF2 relaxation in a fixed cell for the elastic constants, unfinished (40 atoms, 175 k-points, spin-polarised): 5.0 h on 32 vCPUs (Intel Xeon).", "Together these used 160 vCPU-hours."]}}